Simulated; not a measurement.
{"formula": "YAgSeS", "space_group": "P2_1", "property": "large polarons", "method": {"name": "r²SCAN, by Fröhlich's model and Feynman's solution of it, from the band masses, the Born charges and the vibrations at Γ", "program": "dft", "known_error": "In our tests on six simple semiconductors and halides, the electrons' coupling lay within 20% of the value that follows from measurements in five (listed by Devreese, arXiv:cond-mat/0004497) and was half of it in CuCl (whose measured phonon we took from memory), and holes, edges of d or f bands and compounds of Pb, Bi or Po weren't tested."}, "notes": ["Spin–orbit coupling is left out. Where an edge is made of the levels of Se, other than s levels, it can change that carrier's mass severalfold, and the other values change with the mass.", "Masses are in electron masses, at the polar phonons' energy from each band edge, and α is the Fröhlich coupling. The model leaves out short-range forces, which can trap a carrier whatever its α.", "The remaining notes are on the crystal's structure and ground state.", "r²SCAN puts Cu's and Ag's filled d levels too high, so such a compound's gap is typically 0.6 to 1.1 eV too narrow, and can close."], "caution": "Some of these results are doubtful; see the notes after them.", "structure": {"cell": {"a": 4.185, "b": 6.666, "c": 6.667, "beta": 91.06}, "sites": [["Ag", "2a", 0.0009, 0, 0.2519], ["Y", "2a", 0.2267, 0.4922, 0.2648], ["Se", "2a", 0.2782, 0.1967, 0.9499], ["S", "2a", 0.261, 0.7945, 0.5489]], "relaxed_in": "r²SCAN", "starting_structure": "a calculated one from the Open Quantum Materials Database"}, "values": {"electron_frohlich_coupling": 1.08, "electron_polaron_binding_meV": 34, "electron_polaron_mass_m_e": 0.54, "hole_frohlich_coupling": 1.23, "hole_polaron_binding_meV": 39, "hole_polaron_mass_m_e": 0.72, "mean_longitudinal_polar_phonon_meV": 31}, "ground_state": {"method": "r²SCAN", "program": "dft", "energy_above_hull_meV_per_atom": 20, "magnetic_order": "none"}, "notes_on_the_results": {"notes": ["ε∞ is 7.40 and ε₀ is 17.1, and 1/ε∞ − 1/ε₀, as a mean over directions, is 0.0766. The longitudinal polar modes that screen most lie between 23 and 38 meV.", "Electrons, at Γ: the conductivity mass is 0.44, and α uses ⟨√m⟩² = 0.45. Summed over the polar modes, α is 1.08, and with a mean phonon of 31 meV the length √(ħ/2mω) is 16.5 Å. The polaron is bound by 34.0 meV, and its mass is 0.54.", "Holes, at Γ: the conductivity mass is 0.58, and α uses ⟨√m⟩² = 0.58. Summed over the polar modes, α is 1.23, and with a mean phonon of 31 meV the length √(ħ/2mω) is 14.5 Å. The polaron is bound by 39.0 meV, and its mass is 0.72.", "With so narrow a calculated gap, ε∞ and a light band's mass can be far off, and the polarons' values with them."]}, "run_times": {"this_property": ["r²SCAN DFPT Γ-point phonons, permittivity and Born charges with their ground state (8 atoms, 128 k-points, further k-points of its own for the field's response): 47 s on 16 vCPUs (AMD EPYC).", "r²SCAN single point with band energies (8 atoms, 54 k-points, bands at 105 k-points): 23 s on 4 vCPUs (AMD EPYC).", "Together these used 14 vCPU-minutes."]}}